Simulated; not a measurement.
{"formula": "FeSe2", "space_group": "Pnnm", "property": "relaxed structure and ground state", "method": {"name": "rev-vdW-DF2", "program": "VASP 6.6.1", "in_general": "The crystal is relaxed with density functional theory in VASP, a plane-wave PAW code, using rev-vdW-DF2, a nonlocal van der Waals functional, with spin. DFT starts from a learned potential's guess (PET-MAD or PET-OMat) where that lies near the starting structure, and from the starting structure too where the guess goes far. A few collinear magnetic orders are tried wherever a moment survives, and the relaxation keeps the starting symmetry unless such an order lowers it. All this is at 0 K, for perfectly ordered crystals, without zero-point energy, spin–orbit coupling or a Hubbard U. VASP gives the energies, forces and stresses, and our own optimiser moves the atoms and the cell, with the stress corrected for the finite cutoff."}, "values": {"volume_Å3_per_atom": 16.46, "density_g_per_cm3": 7.19, "formation_energy_eV_per_atom": -0.413, "band_gap_eV": 0.32, "least_direct_gap_eV": 0.85, "magnetic_order": "none"}, "structure": {"cell": {"a": 4.791, "b": 5.761, "c": 3.578}, "sites": [["Fe", "2a", 0, 0, 0], ["Se", "4g", 0.2182, 0.3665, 0]], "relaxed_in": "rev-vdW-DF2", "starting_structure": "a measured one from the Crystallography Open Database", "before_relaxation": {"space_group": "Pnnm", "cell": {"a": 4.788, "b": 5.778, "c": 3.582}, "sites": [["Fe", "2a", 0, 0, 0], ["Se", "4g", 0.2148, 0.3692, 0]]}}, "measured": ["Measured at 198 K: a = 4.788 Å, b = 5.778 Å and c = 3.582 Å (Lavina et al., Crystals, 2018; COD 9017436). The relaxed volume is 0.3% smaller. In the measured cell, the relaxed fractional coordinates put every atom within 0.03 Å of its measured place."], "notes_on_the_results": {"notes": ["Relaxed FeSe₂: space group Pnnm, 6 atoms in the primitive cell, 16.46 Å³ per atom, 7.19 g/cm³", "Neighbours: Fe has 6 Se (2 at 2.36 and 4 at 2.37 Å) [FeSe₆ octahedron, angles 82 to 98°]. Se has 3 Fe (1 at 2.36 and 2 at 2.37 Å) and 1 Se at 2.60 Å. The shortest Fe–Fe distance is 3.58 Å.", "Formation energy: −0.413 eV per atom, from ferromagnetic bcc Fe (space group Im-3m) and trigonal Se (space group P3_121).", "Magnetism: no moments. No lower state came from starting with parallel or opposed spins.", "Band gap (rev-vdW-DF2): 0.32 eV, indirect, from a point near k = (0.36, 0, 0) to the zone-boundary point k = (0, 0.5, 0.5). The least direct gap is 0.85 eV, at a point near k = (0, 0.43, 0.37). Here k is in the reciprocal axes of the conventional cell."]}, "run_times": {"this_calculation": ["VASP, rev-vdW-DF2 single point, 13 runs: from 22 s (6 atoms, 90 k-points, light settings) to 4.3 min (12 atoms, 112 k-points, spin-polarised, light settings) on 16 vCPUs, summing to 22 min.", "The learned potential PET-OMat, finite-difference Hessian to precondition DFT's relaxation (6 atoms): 15 s on 4 vCPUs (AMD EPYC).", "VASP, rev-vdW-DF2 relaxation (6 atoms, 90 k-points, 3 steps): 59 s on 16 vCPUs (Intel Xeon).", "VASP, rev-vdW-DF2 single point with band energies (6 atoms, 200 k-points, bands at 302 k-points): 69 s on 16 vCPUs (AMD EPYC).", "Together these used 6.5 vCPU-hours."]}}